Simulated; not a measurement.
{"formula": "Rb3Pr3P4S16", "space_group": "P-1", "property": "point defect", "of": {"defect": "interstitial H"}, "method": {"name": "HSE06 supercell at one k-point, with the atoms held where r²SCAN+rVV10 left them after a search in PBEsol, and corrected for its size", "program": "VASP 6.6.1, with our DFT code for the band gap and the permittivities, and pydefect 0.10.1 for the correction", "known_error": "Hydrogen's levels were 0.09 eV from measured ones on average in eight semiconductors, though in wide gaps it came out deep where a shallow state is also seen."}, "notes": ["Charges from +1 to −1 were calculated, in a supercell of 104 atoms whose images lie 12.8 Å apart. There, at one mean-value k-point, away from Γ, VASP relaxed eleven defect structures with PBEsol, and then, with r²SCAN+rVV10, the best at each charge that the defect held. A relaxation stops, often at its first step in the second functional, once it is predicted to gain under 4 meV more in the first or 8 meV in the second, and that gain is counted. One that runs out of steps may have up to 50 meV left. The size correction (after Kumagai and Oba) uses a static permittivity of 6.2 to 9.6 by axis.", "Only its likeliest places were calculated, so a lower one may have been missed. Only the nearest neighbours are listed, so longer bonds may be left out.", "The remaining notes are on the crystal's structure and ground state.", "Pr is calculated as trivalent, with its 4f electrons held in the core, so their moment and levels are left out. Its PAW file is pslibrary's, regenerated with an added f projector that was set by agreement with VASP.", "The gap in r²SCAN+rVV10 is usually too narrow, but the 4f levels that are left out, above all Pr's and Tb's, can really lie inside a wide gap, and make the real one narrower still."], "caution": "Some of these results are doubtful; see the notes after them.", "values": {"host_band_gap_eV": 3.27, "stable_charges": [1, -1], "transition_levels": [{"charges": "+1/-1", "above_valence_band_eV": 2.05, "below_conduction_band_eV": 1.22}]}, "structure": {"cell": {"a": 9.267, "b": 10.505, "c": 14.499, "alpha": 83.52, "beta": 87.93, "gamma": 80.34}, "sites": [["Rb", "2i", 0.1105, 0.1901, 0.2537], ["Rb", "2i", 0.231, 0.4207, 0.6492], ["Rb", "2i", 0.2934, 0.9181, 0.923], ["Pr", "2i", 0.2462, 0.4685, 0.9978], ["Pr", "2i", 0.2571, 0.7193, 0.2644], ["Pr", "2i", 0.2681, 0.9836, 0.5254], ["P", "2i", 0.0329, 0.2791, 0.9021], ["P", "2i", 0.0528, 0.7465, 0.489], ["P", "2i", 0.4944, 0.4281, 0.1848], ["P", "2i", 0.4928, 0.0647, 0.6853], ["S", "2i", 0.0011, 0.6839, 0.9612], ["S", "2i", 0.0589, 0.9133, 0.3959], ["S", "2i", 0.0581, 0.876, 0.1244], ["S", "2i", 0.0752, 0.5581, 0.1751], ["S", "2i", 0.1279, 0.5891, 0.4228], ["S", "2i", 0.1569, 0.2522, 0.4667], ["S", "2i", 0.1799, 0.747, 0.6011], ["S", "2i", 0.252, 0.2593, 0.883], ["S", "2i", 0.2732, 0.0803, 0.7038], ["S", "2i", 0.2862, 0.6311, 0.8281], ["S", "2i", 0.3957, 0.9414, 0.1949], ["S", "2i", 0.3943, 0.2885, 0.1389], ["S", "2i", 0.43, 0.4662, 0.314], ["S", "2i", 0.4436, 0.6016, 0.0959], ["S", "2i", 0.4476, 0.1016, 0.3789], ["S", "2i", 0.4511, 0.7852, 0.4058]], "relaxed_in": "r²SCAN+rVV10", "starting_structure": "a measured one from the Crystallography Open Database"}, "ground_state": {"method": "r²SCAN+rVV10", "program": "our DFT code", "energy_above_hull_meV_per_atom": 0, "magnetic_order_without_4f_moments": "none"}, "notes_on_the_results": {"notes": ["VASP then ran HSE06 on three of the defect's structures and on the perfect cell, with the atoms held. Those are the states that were stable in r²SCAN or might become so, and the hybrid hasn't tested any other charge. The valence-band top is the perfect cell's highest level, moved by r²SCAN's step from its k-point to the true top, and the gap of 3.3 eV is HSE06's by our DFT code. The 4f electrons of Pr are held in the core, so any band edge, level or trapping that they would bring is left out.", "As the Fermi level rises through the gap, the defect's charge goes from +1 to −1. (+1/−1) lies 2.05 eV above the valence-band top and 1.22 eV below the conduction-band bottom. It takes more than one electron at once (negative U), and there the charge 0 lies 0.28 eV higher.", "Counting from the valence-band top, the study from r²SCAN+rVV10's energies, in the same gap, has (+1/−1) at 1.98 eV.", "At a charge of +1, it has 1 S at 1.38 Å. At a charge of −1, it has 1 P at 1.47 Å.", "HSE06 often makes so wide a gap too narrow, by a few tenths of an eV or, in the widest, by over 2 eV, so levels may lie further from one edge or both than is given, and one just inside the true gap may be missed."]}, "run_times": {"this_property": ["Our DFT code, r²SCAN single point, 2 runs (52 atoms): 21 s (8 k-points) and 33 s (32 k-points) on 16 vCPUs (Intel Xeon).", "Our DFT code, r²SCAN single point with band energies, 4 runs (52 atoms): from 17 s (18 k-points, bands at 4 k-points) to 90 s (8 k-points, bands at 41 k-points) on 16 vCPUs (Intel Xeon), summing to 3.5 min.", "Our DFT code, HSE06 single point with band energies (52 atoms, 4 k-points, bands at 3 k-points): 13 min on 32 vCPUs (Intel Xeon).", "Our DFT code, r²SCAN DFPT Γ-point phonons, permittivity and Born charges with their ground state (52 atoms, 12 k-points, 16-point k-mesh for the field's response in a reduced basis): 2.4 h on 16 vCPUs (AMD EPYC).", "pydefect, finite-size charge corrections, 13 runs: 2 s each on 4 vCPUs, summing to 26 s.", "Its runs, timed or not, include those on the perfect crystal, and the semilocal search for the defect's structures."]}}